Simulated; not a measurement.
{"material": "In₀.₁₂₅Al₀.₈₇₅P₀.₄₃₇₅Sb₀.₅₆₂₅/Zn₀.₈₁₂₅Mg₀.₁₈₇₅S₀.₃₁₂₅Se₀.₀₆₂₅Te₀.₆₂₅ on InP(110)", "family": "junctions between semiconductors of different families", "design": {"substrate": "InP", "face": "110", "first": "In0.125Al0.875P0.4375Sb0.5625", "second": "Zn0.8125Mg0.1875S0.3125Se0.0625Te0.625"}, "junction": "In₀.₁₂₅Al₀.₈₇₅P₀.₄₃₇₅Sb₀.₅₆₂₅/Zn₀.₈₁₂₅Mg₀.₁₈₇₅S₀.₃₁₂₅Se₀.₀₆₂₅Te₀.₆₂₅ on InP(110)", "substrate": "InP", "face": "110", "method": "VASP 6.6.1, with our DFT code for an unfolding. Each layer is strained to the substrate's lattice and relaxed in r²SCAN+rVV10. Its band edges are HSE06's, plus the shift that spin–orbit coupling gives the valence edge in r²SCAN. A superlattice of the two, relaxed in r²SCAN, lines them up. An alloy's conduction edge is the centre of its lowest unfolded valley. In the first layer, high levels have a lower weight in that centre, which falls to nothing between 1.2 and 1.6 eV above the mean energy of the lower half of the valley's weight. In both layers, the small cell gives only each valley's mean over its equivalent points, which is split as the same strain splits it in the parent crystals, by their HSE06 runs. A parent with no gap, or with no run under this sign of strain, takes a similar crystal's splitting. An alloy's valence edge comes from the centre of its cell's three top levels, split again by the standard three-band formula, with its parents' calculated splitting under this strain and the cell's own strength of spin–orbit coupling. In the second layer, our DFT code unfolded the small cell's top levels in HSE06, to see which belong to Γ. In the second layer, the highest three do.", "check_against_measurements": {"summary": "Against 14 measured junctions between families, the barrier for holes missed by 0.38 eV on average and by up to 0.75. Ten have germanium or its tin alloy as one side, six of them from one laboratory, and all ten steps came out too large in size. Only two join a III–V to a II–VI, and both came out about 0.2 eV too small. The other two, with silicon and copper chloride, came out 0.6 eV too small, and silicon-rich layers were left out of these rules after that was seen. Ten were measured on (001), where the offset depends on the interface's make-up, and all were calculated on (110). Barriers for electrons missed by 0.34 on average, their changes were no better than predicting none, and the gaps weren't scored.", "properties": {"barrier for holes": {"bar": "missed, with values 0.38 eV off on average against a bar of 0.34, though its error in a change is 0.17 where predicting no change has 0.49", "least_change_taken_as_resolved": "0.65 eV"}}, "failed": {"barrier for electrons": "an error in a change of 0.34 eV, against a bar of 0.17 and 0.33 for predicting no change"}}, "limits": "The atoms are at rest and the interfaces abrupt. Each layer is taken as coherent and uniform, whether or not it could be grown so. This method's gaps are mostly too small, by up to about 0.3 eV in cubic III–V compounds, 0.5 in cubic II–VI ones and 0.9 in ZnO, so it can close a narrow gap that is really open. Real interfaces between families mix and dope each other, which is left out. Against the centre of the top levels in cells of 256 atoms, in r²SCAN without spin–orbit coupling, an alloy's valence edge was mostly within 0.04 eV, but up to 0.12 too low in alloys of very unlike anions, whose highest, partly localised level lay up to 0.18 above it. The small cell also mixes the valleys, so the conduction edge can lie 0.3 eV or more above the cell's lowest level, and is then uncertain by about 0.1. The check against measurements was made without the lower weight of high levels or the parents' splitting of the valleys, so it doesn't test those steps.", "definition": "A barrier is the step in energy that a carrier meets in passing from the first layer into the second, as the mean of the superlattice's two interfaces. For electrons it is the second layer's conduction edge less the first's, and for holes the first layer's valence edge less the second's.", "barriers_eV": {"HSE06": {"electrons": 0.022, "holes": 0.643}, "HSE06 with spin–orbit coupling": {"electrons": 0.022, "holes": 0.559}}, "alignment_as_calculated": "of type I, with both carriers in the first layer, though its smaller barrier is near enough to zero for the method's error to change the type", "first_layer": {"material": "In0.125Al0.875P0.4375Sb0.5625", "cell": "one special quasirandom structure of 32 atoms", "unstrained_a_by_Vegards_law_A": 5.906, "mean_strain_in_plane_percent": -0.36, "strain_along_growth_axis_percent": -0.02, "mean_tensile_stress_in_plane_GPa": -0.1, "mean_bond_lengths_A": {"Al–P": 2.417, "Al–Sb": 2.64, "In–P": 2.538, "In–Sb": 2.766}, "band_gap_eV": {"HSE06": 1.595, "HSE06 with spin–orbit coupling": 1.46}, "HSE06_valleys_above_conduction_edge_eV": {"X": [0.03, 0.03, 0.0], "Δ": [0.1, 0.1, 0.07], "L": [0.54, 0.54, 0.48, 0.48], "Γ": [0.62]}, "splitting_of_top_two_valence_bands_from_its_parents_under_this_strain_eV": 0.03, "small_cells_own_highest_level_above_the_valence_edge_eV": 0.097, "structure_before_relaxing": {"cell_A": [[8.323, 0.0, 0.0], [0.0, 11.77, 0.0], [0.0, 0.0, 8.37]], "symbols": ["In", "P", "Al", "P", "Al", "Sb", "Al", "P", "Al", "P", "Al", "Sb", "Al", "P", "Al", "P", "Al", "Sb", "In", "Sb", "Al", "Sb", "Al", "P", "Al", "Sb", "Al", "Sb", "Al", "Sb", "Al", "Sb"], "positions_A": [[0.0, 0.0, 1.046], [0.0, 1.471, 3.139], [2.081, 2.942, 3.139], [2.081, 4.414, 1.046], [0.0, 0.0, 5.231], [0.0, 1.471, 7.324], [2.081, 2.942, 7.324], [2.081, 4.414, 5.231], [0.0, 5.885, 1.046], [0.0, 7.356, 3.139], [2.081, 8.828, 3.139], [2.081, 10.299, 1.046], [0.0, 5.885, 5.231], [0.0, 7.356, 7.324], [2.081, 8.828, 7.324], [2.081, 10.299, 5.231], [4.161, 0.0, 1.046], [4.161, 1.471, 3.139], [6.242, 2.942, 3.139], [6.242, 4.414, 1.046], [4.161, 0.0, 5.231], [4.161, 1.471, 7.324], [6.242, 2.942, 7.324], [6.242, 4.414, 5.231], [4.161, 5.885, 1.046], [4.161, 7.356, 3.139], [6.242, 8.828, 3.139], [6.242, 10.299, 1.046], [4.161, 5.885, 5.231], [4.161, 7.356, 7.324], [6.242, 8.828, 7.324], [6.242, 10.299, 5.231]]}, "structure_after_relaxing": {"cell_A": [[8.323, 0.0, 0.0], [0.0, 11.77, 0.0], [0.0, 0.0, 8.35]], "symbols": ["In", "P", "Al", "P", "Al", "Sb", "Al", "P", "Al", "P", "Al", "Sb", "Al", "P", "Al", "P", "Al", "Sb", "In", "Sb", "Al", "Sb", "Al", "P", "Al", "Sb", "Al", "Sb", "Al", "Sb", "Al", "Sb"], "positions_A": [[0.029, 0.202, 1.177], [0.169, 1.574, 3.295], [1.956, 3.128, 3.172], [1.98, 4.456, 1.08], [0.176, 0.02, 5.091], [0.041, 1.616, 7.171], [2.055, 3.249, 7.3], [2.031, 4.484, 5.207], [0.156, 6.031, 1.041], [0.067, 7.251, 3.183], [1.934, 8.761, 3.297], [2.081, 10.149, 1.04], [0.034, 5.898, 5.232], [0.076, 7.267, 7.259], [1.91, 8.793, 7.12], [1.981, 10.225, 5.195], [4.156, -0.031, 1.013], [4.03, 1.461, 3.17], [6.37, 2.962, 3.3], [6.28, 4.528, 0.989], [3.963, -0.192, 5.224], [4.103, 1.548, 7.241], [6.243, 3.108, 7.113], [6.3, 4.578, 5.274], [3.95, 5.792, 1.06], [4.122, 7.283, 3.193], [6.414, 8.602, 3.157], [6.263, 10.173, 1.061], [4.146, 5.656, 5.218], [4.112, 7.303, 7.257], [6.435, 8.637, 7.278], [6.309, 10.267, 5.195]]}}, "second_layer": {"material": "Zn0.8125Mg0.1875S0.3125Se0.0625Te0.625", "cell": "one special quasirandom structure of 32 atoms", "unstrained_a_by_Vegards_law_A": 5.898, "mean_strain_in_plane_percent": -0.22, "strain_along_growth_axis_percent": -0.01, "mean_tensile_stress_in_plane_GPa": -0.3, "mean_bond_lengths_A": {"Mg–S": 2.491, "Mg–Se": 2.567, "Mg–Te": 2.72, "Zn–S": 2.374, "Zn–Se": 2.483, "Zn–Te": 2.625}, "band_gap_eV": {"HSE06": 2.259, "HSE06 with spin–orbit coupling": 2.041}, "HSE06_valleys_above_conduction_edge_eV": {"Γ": [0.0], "L": [0.89, 0.89, 0.86, 0.86], "X": [0.93, 0.93, 0.9], "Δ": [1.02, 1.02, 1.01]}, "splitting_of_top_two_valence_bands_from_its_parents_under_this_strain_eV": 0.016, "small_cells_own_highest_level_above_the_valence_edge_eV": 0.069, "structure_before_relaxing": {"cell_A": [[8.323, 0.0, 0.0], [0.0, 11.77, 0.0], [0.0, 0.0, 8.352]], "symbols": ["Zn", "Te", "Zn", "Te", "Zn", "S", "Zn", "S", "Zn", "S", "Zn", "Te", "Zn", "Se", "Mg", "Te", "Zn", "Te", "Zn", "Te", "Mg", "Te", "Zn", "S", "Zn", "Te", "Zn", "Te", "Mg", "S", "Zn", "Te"], "positions_A": [[0.0, 0.0, 1.044], [0.0, 1.471, 3.132], [2.081, 2.942, 3.132], [2.081, 4.414, 1.044], [0.0, 0.0, 5.22], [0.0, 1.471, 7.308], [2.081, 2.942, 7.308], [2.081, 4.414, 5.22], [0.0, 5.885, 1.044], [0.0, 7.356, 3.132], [2.081, 8.828, 3.132], [2.081, 10.299, 1.044], [0.0, 5.885, 5.22], [0.0, 7.356, 7.308], [2.081, 8.828, 7.308], [2.081, 10.299, 5.22], [4.161, 0.0, 1.044], [4.161, 1.471, 3.132], [6.242, 2.942, 3.132], [6.242, 4.414, 1.044], [4.161, 0.0, 5.22], [4.161, 1.471, 7.308], [6.242, 2.942, 7.308], [6.242, 4.414, 5.22], [4.161, 5.885, 1.044], [4.161, 7.356, 3.132], [6.242, 8.828, 3.132], [6.242, 10.299, 1.044], [4.161, 5.885, 5.22], [4.161, 7.356, 7.308], [6.242, 8.828, 7.308], [6.242, 10.299, 5.22]]}, "structure_after_relaxing": {"cell_A": [[8.323, 0.0, 0.0], [0.0, 11.77, 0.0], [0.0, 0.0, 8.34]], "symbols": ["Zn", "Te", "Zn", "Te", "Zn", "S", "Zn", "S", "Zn", "S", "Zn", "Te", "Zn", "Se", "Mg", "Te", "Zn", "Te", "Zn", "Te", "Mg", "Te", "Zn", "S", "Zn", "Te", "Zn", "Te", "Mg", "S", "Zn", "Te"], "positions_A": [[-0.018, 0.177, 0.839], [-0.006, 1.528, 3.149], [2.014, 3.176, 3.273], [2.028, 4.503, 0.993], [-0.013, 0.106, 5.371], [-0.0, 1.557, 7.232], [1.873, 3.013, 7.149], [1.948, 4.458, 5.254], [-0.019, 6.086, 1.123], [0.0, 7.252, 3.178], [1.881, 8.692, 3.127], [2.036, 10.318, 1.058], [-0.022, 5.826, 5.164], [-0.07, 7.21, 7.255], [2.154, 8.489, 7.35], [1.967, 10.191, 5.239], [4.178, 0.059, 1.066], [4.151, 1.681, 3.122], [6.29, 3.143, 3.29], [6.308, 4.457, 1.018], [4.16, -0.034, 5.196], [4.162, 1.657, 7.31], [6.45, 3.008, 7.151], [6.368, 4.434, 5.25], [4.195, 5.947, 0.888], [4.159, 7.309, 3.12], [6.439, 8.676, 3.105], [6.284, 10.252, 0.991], [4.172, 5.645, 5.374], [4.258, 7.224, 7.274], [6.204, 8.576, 7.29], [6.341, 10.162, 5.236]]}}, "superlattice_before_relaxing": {"cell_A": [[8.323, 0.0, 0.0], [0.0, 11.77, 0.0], [0.0, 0.0, 33.38]], "symbols": ["In", "P", "Al", "P", "Al", "Sb", "Al", "P", "Al", "P", "Al", "Sb", "Al", "P", "Al", "P", "Al", "Sb", "In", "Sb", "Al", "Sb", "Al", "P", "Al", "Sb", "Al", "Sb", "Al", "Sb", "Al", "Sb", "In", "P", "Al", "P", "Al", "Sb", "Al", "P", "Al", "P", "Al", "Sb", "Al", "P", "Al", "P", "Al", "Sb", "In", "Sb", "Al", "Sb", "Al", "P", "Al", "Sb", "Al", "Sb", "Al", "Sb", "Al", "Sb", "Zn", "Te", "Zn", "Te", "Zn", "S", "Zn", "S", "Zn", "S", "Zn", "Te", "Zn", "Se", "Mg", "Te", "Zn", "Te", "Zn", "Te", "Mg", "Te", "Zn", "S", "Zn", "Te", "Zn", "Te", "Mg", "S", "Zn", "Te", "Zn", "Te", "Zn", "Te", "Zn", "S", "Zn", "S", "Zn", "S", "Zn", "Te", "Zn", "Se", "Mg", "Te", "Zn", "Te", "Zn", "Te", "Mg", "Te", "Zn", "S", "Zn", "Te", "Zn", "Te", "Mg", "S", "Zn", "Te"], "positions_A": [[0.029, 0.202, 1.177], [0.169, 1.574, 3.295], [1.956, 3.128, 3.172], [1.98, 4.456, 1.08], [0.176, 0.02, 5.091], [0.041, 1.616, 7.171], [2.055, 3.249, 7.3], [2.031, 4.484, 5.207], [0.156, 6.031, 1.041], [0.067, 7.251, 3.183], [1.934, 8.761, 3.297], [2.081, 10.149, 1.04], [0.034, 5.898, 5.232], [0.076, 7.267, 7.259], [1.91, 8.793, 7.12], [1.981, 10.225, 5.195], [4.156, 11.739, 1.013], [4.03, 1.461, 3.17], [6.37, 2.962, 3.3], [6.28, 4.528, 0.989], [3.963, 11.578, 5.224], [4.103, 1.548, 7.241], [6.243, 3.108, 7.113], [6.3, 4.578, 5.274], [3.95, 5.792, 1.06], [4.122, 7.283, 3.193], [6.414, 8.602, 3.157], [6.263, 10.173, 1.061], [4.146, 5.656, 5.218], [4.112, 7.303, 7.257], [6.435, 8.637, 7.278], [6.309, 10.267, 5.195], [0.029, 0.202, 9.527], [0.169, 1.574, 11.645], [1.956, 3.128, 11.523], [1.98, 4.456, 9.43], [0.176, 0.02, 13.441], [0.041, 1.616, 15.521], [2.055, 3.249, 15.65], [2.031, 4.484, 13.557], [0.156, 6.031, 9.392], [0.067, 7.251, 11.533], [1.934, 8.761, 11.648], [2.081, 10.149, 9.391], [0.034, 5.898, 13.583], [0.076, 7.267, 15.609], [1.91, 8.793, 15.47], [1.981, 10.225, 13.545], [4.156, 11.739, 9.363], [4.03, 1.461, 11.521], [6.37, 2.962, 11.651], [6.28, 4.528, 9.34], [3.963, 11.578, 13.575], [4.103, 1.548, 15.591], [6.243, 3.108, 15.463], [6.3, 4.578, 13.624], [3.95, 5.792, 9.41], [4.122, 7.283, 11.543], [6.414, 8.602, 11.508], [6.263, 10.173, 9.412], [4.146, 5.656, 13.569], [4.112, 7.303, 15.607], [6.435, 8.637, 15.628], [6.309, 10.267, 13.545], [8.304, 0.177, 17.54], [8.316, 1.528, 19.85], [2.014, 3.176, 19.974], [2.028, 4.503, 17.693], [8.309, 0.106, 22.072], [8.322, 1.557, 23.933], [1.873, 3.013, 23.85], [1.948, 4.458, 21.955], [8.303, 6.086, 17.824], [0.0, 7.252, 19.878], [1.881, 8.692, 19.827], [2.036, 10.318, 17.758], [8.3, 5.826, 21.865], [8.253, 7.21, 23.955], [2.154, 8.489, 24.051], [1.967, 10.191, 21.94], [4.178, 0.059, 17.767], [4.151, 1.681, 19.823], [6.29, 3.143, 19.99], [6.308, 4.457, 17.719], [4.16, 11.736, 21.896], [4.162, 1.657, 24.01], [6.45, 3.008, 23.852], [6.368, 4.434, 21.951], [4.195, 5.947, 17.589], [4.159, 7.309, 19.82], [6.439, 8.676, 19.805], [6.284, 10.252, 17.692], [4.172, 5.645, 22.074], [4.258, 7.224, 23.975], [6.204, 8.576, 23.991], [6.341, 10.162, 21.936], [8.304, 0.177, 25.879], [8.316, 1.528, 28.19], [2.014, 3.176, 28.314], [2.028, 4.503, 26.033], [8.309, 0.106, 30.412], [8.322, 1.557, 32.272], [1.873, 3.013, 32.19], [1.948, 4.458, 30.294], [8.303, 6.086, 26.163], [0.0, 7.252, 28.218], [1.881, 8.692, 28.167], [2.036, 10.318, 26.098], [8.3, 5.826, 30.205], [8.253, 7.21, 32.295], [2.154, 8.489, 32.391], [1.967, 10.191, 30.28], [4.178, 0.059, 26.106], [4.151, 1.681, 28.163], [6.29, 3.143, 28.33], [6.308, 4.457, 26.059], [4.16, 11.736, 30.236], [4.162, 1.657, 32.35], [6.45, 3.008, 32.191], [6.368, 4.434, 30.291], [4.195, 5.947, 25.929], [4.159, 7.309, 28.16], [6.439, 8.676, 28.145], [6.284, 10.252, 26.032], [4.172, 5.645, 30.414], [4.258, 7.224, 32.315], [6.204, 8.576, 32.331], [6.341, 10.162, 30.276]]}, "superlattice_after_relaxing": {"cell_A": [[8.323, 0.0, 0.0], [0.0, 11.77, 0.0], [0.0, 0.0, 33.38]], "symbols": ["In", "P", "Al", "P", "Al", "Sb", "Al", "P", "Al", "P", "Al", "Sb", "Al", "P", "Al", "P", "Al", "Sb", "In", "Sb", "Al", "Sb", "Al", "P", "Al", "Sb", "Al", "Sb", "Al", "Sb", "Al", "Sb", "In", "P", "Al", "P", "Al", "Sb", "Al", "P", "Al", "P", "Al", "Sb", "Al", "P", "Al", "P", "Al", "Sb", "In", "Sb", "Al", "Sb", "Al", "P", "Al", "Sb", "Al", "Sb", "Al", "Sb", "Al", "Sb", "Zn", "Te", "Zn", "Te", "Zn", "S", "Zn", "S", "Zn", "S", "Zn", "Te", "Zn", "Se", "Mg", "Te", "Zn", "Te", "Zn", "Te", "Mg", "Te", "Zn", "S", "Zn", "Te", "Zn", "Te", "Mg", "S", "Zn", "Te", "Zn", "Te", "Zn", "Te", "Zn", "S", "Zn", "S", "Zn", "S", "Zn", "Te", "Zn", "Se", "Mg", "Te", "Zn", "Te", "Zn", "Te", "Mg", "Te", "Zn", "S", "Zn", "Te", "Zn", "Te", "Mg", "S", "Zn", "Te"], "positions_A": [[0.024, 0.217, 1.028], [0.178, 1.606, 3.177], [1.965, 3.186, 3.164], [1.999, 4.481, 1.088], [0.189, 0.077, 5.017], [0.048, 1.677, 7.107], [2.061, 3.313, 7.262], [2.031, 4.554, 5.182], [0.128, 5.948, 1.203], [0.07, 7.337, 3.206], [1.945, 8.855, 3.314], [2.098, 10.191, 1.054], [0.034, 5.969, 5.233], [0.077, 7.334, 7.253], [1.914, 8.852, 7.135], [1.987, 10.281, 5.223], [4.143, 11.779, 1.083], [4.028, 1.518, 3.208], [6.374, 2.985, 3.332], [6.302, 4.465, 0.99], [3.967, 11.625, 5.239], [4.112, 1.615, 7.228], [6.25, 3.176, 7.107], [6.302, 4.645, 5.266], [4.013, 5.779, 0.958], [4.126, 7.341, 3.07], [6.416, 8.691, 3.13], [6.224, 10.208, 0.987], [4.15, 5.732, 5.14], [4.121, 7.367, 7.197], [6.442, 8.705, 7.257], [6.317, 10.331, 5.179], [0.03, 0.272, 9.485], [0.173, 1.661, 11.602], [1.955, 3.218, 11.453], [1.985, 4.533, 9.374], [0.17, 0.118, 13.408], [0.016, 1.534, 15.612], [2.046, 3.136, 15.414], [2.016, 4.557, 13.487], [0.157, 6.096, 9.368], [0.07, 7.314, 11.5], [1.94, 8.822, 11.637], [2.089, 10.22, 9.391], [0.02, 5.991, 13.561], [0.039, 7.42, 15.527], [1.918, 8.873, 15.408], [1.981, 10.319, 13.507], [4.164, 11.809, 9.345], [4.025, 1.554, 11.48], [6.369, 3.041, 11.663], [6.287, 4.59, 9.337], [3.971, 11.655, 13.511], [4.138, 1.555, 15.552], [6.27, 3.111, 15.467], [6.307, 4.637, 13.668], [3.96, 5.859, 9.359], [4.122, 7.323, 11.516], [6.411, 8.651, 11.48], [6.265, 10.236, 9.391], [4.149, 5.731, 13.584], [4.129, 7.425, 15.588], [6.409, 8.764, 15.535], [6.309, 10.373, 13.464], [8.311, 0.093, 17.748], [8.301, 1.487, 19.976], [2.005, 3.107, 19.993], [2.015, 4.502, 17.72], [8.301, 0.045, 22.165], [8.324, 1.501, 24.003], [1.877, 2.957, 23.894], [1.953, 4.392, 21.987], [8.345, 6.211, 17.581], [-0.005, 7.152, 19.827], [1.874, 8.568, 19.792], [2.029, 10.21, 17.71], [8.303, 5.76, 21.861], [8.26, 7.149, 23.96], [2.157, 8.443, 23.994], [1.955, 10.142, 21.873], [4.146, 0.058, 17.652], [4.149, 1.63, 19.778], [6.282, 3.114, 19.968], [6.301, 4.527, 17.729], [4.153, 11.681, 21.861], [4.156, 1.576, 24.006], [6.443, 2.93, 23.857], [6.365, 4.367, 21.963], [4.141, 5.994, 17.706], [4.154, 7.242, 19.976], [6.441, 8.567, 19.851], [6.272, 10.202, 17.776], [4.178, 5.557, 22.164], [4.249, 7.166, 24.03], [6.202, 8.515, 24.018], [6.335, 10.103, 21.962], [8.308, 0.111, 25.931], [8.306, 1.452, 28.236], [2.013, 3.081, 28.394], [2.031, 4.424, 26.1], [8.313, 0.05, 30.47], [8.362, 1.622, 32.239], [1.867, 3.173, 32.464], [1.96, 4.395, 30.367], [8.306, 6.012, 26.172], [-0.001, 7.189, 28.236], [1.876, 8.636, 28.158], [2.035, 10.243, 26.077], [8.31, 5.722, 30.201], [8.284, 7.071, 32.365], [2.156, 8.4, 32.372], [1.965, 10.122, 30.286], [4.169, -0.003, 26.115], [4.151, 1.583, 28.208], [6.279, 3.073, 28.318], [6.297, 4.395, 26.059], [4.17, 11.651, 30.306], [4.127, 1.655, 32.381], [6.46, 3.029, 32.231], [6.358, 4.374, 30.261], [4.184, 5.891, 25.98], [4.16, 7.268, 28.2], [6.444, 8.631, 28.18], [6.282, 10.193, 26.061], [4.174, 5.554, 30.387], [4.211, 7.032, 32.379], [6.2, 8.476, 32.446], [6.352, 10.056, 30.351]]}, "run_times": ["HSE06 levels of the 32-atom cell in our DFT code (32 atoms): 19 s on 16 vCPUs (Intel Xeon)."]}